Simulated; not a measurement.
{"formula": "Ba2MnPdO6", "space_group": "R-3m", "property": "refractive index and optical absorption", "method": {"name": "r²SCAN+U by independent particles, moved to HSE06's gap, without excitons, local fields, phonons or spin–orbit coupling", "program": "dft", "known_error": "We have no test on magnets, and in our tests on 54 other crystals with direct gaps over 1.2 eV, it missed the refractive index measured below the gap by 3% on average."}, "notes": ["The onsets share the error of HSE06's gap. In our tests on 44 magnetic insulators of 3d metals, HSE06 missed the measured gap, mostly an edge of absorption, by 0.7 eV on average, and was usually too wide.", "The remaining notes are on the crystal's structure and ground state.", "In our tests on oxides, the gap in r²SCAN with a U missed measured ones by 0.5 eV on average, and was about as often too wide as too narrow.", "r²SCAN+U can choose the wrong magnetic order, or give one to a crystal that really has none."], "caution": "Some of these results are doubtful; see the notes after them.", "values": {"refractive_index_at_long_wavelengths": 2.69, "electronic_permittivity": 7.22, "refractive_index_at_589_nm": 3.29, "refractive_index_at_589_nm_by_polarisation": {"across c": 3.4, "along c": 3.13}, "birefringence_at_long_wavelengths": 0.048, "birefringence_at_589_nm": 0.396, "abbe_number": null, "onset_of_direct_absorption_at_1_per_μm_eV": 1.73, "onset_above_band_gap_eV": 0.05, "onset_of_direct_absorption_at_10_per_μm_eV": 1.94, "direct_absorption_at_589_nm_per_μm": 20, "efficiency_of_an_ideal_solar_cell_0.5_μm_thick_by_direct_absorption_percent": 27.3}, "structure": {"cell": {"a": 5.717, "c": 28.336}, "sites": [["Ba", "6c", 0, 0, 0.1227], ["Ba", "6c", 0, 0, 0.2902], ["Mn", "3a", 0, 0, 0], ["Mn", "3b", 0, 0, 0.5], ["Pd", "6c", 0, 0, 0.4099], ["O", "18h", 0.149, 0.851, 0.4574], ["O", "18h", 0.1569, 0.8431, 0.04]], "relaxed_in": "r²SCAN+U (U = 1.7 eV on Mn)", "starting_structure": "a calculated one from the Alexandria database"}, "ground_state": {"method": "r²SCAN+U", "program": "dft", "energy_above_hull_meV_per_atom": 52, "magnetic_order": "antiferromagnetic", "kind_of_order_is_decided_in_this_method": false}, "notes_on_the_results": {"notes": ["Every transition is moved up by 1.07 eV, which makes the least direct gap 1.73 eV, as in HSE06. The band gap in HSE06 is 1.69 eV, and without phonons nothing is absorbed between the two.", "The transition across r²SCAN+U's least direct gap is forbidden or nearly so: its Kane energy 2|p|²/m is under 0.01 eV. The first transition at that point whose mean Kane energy is 1 eV or more lies 2.67 eV higher.", "The polarisations' onsets lie close together: their spread, from where one reaches 1 per μm to where all do, is 0.08 eV.", "Up to 9 eV, the mean ε₂, smoothed by 0.1 eV, has peaks of 5.7 at 2.1 eV, 4.9 at 2.8 eV, 5.5 at 3.8 eV and 8.1 at 5.2 eV.", "Light of 589 nm lies above the direct gap, so the index there is the real part of a complex one, which we haven't tested and which can change fast with the wavelength. The mean index doesn't rise from 656 nm to 486, where it is 3.40 and 2.94, so it has no Abbe number.", "Sunlight (AM1.5G) offers 22.8 mA/cm² above the band gap of 1.69 eV, of which a film 500 nm thick on a mirror, with no reflection at its front, absorbs 21.4. With only the radiative loss of a perfect absorber with that gap, a film's efficiency would be 27.3%. That is as uncertain as the absorption near the edge.", "The shift exceeds the gap that it corrects, so the strength of the absorption near the edge is uncertain. Where that absorption is strong, the index is uncertain too, even at long wavelengths. In a magnet one shift for all transitions is crude, and those within an ion's own shell, which colour many such crystals, are missing.", "The order of its spins splits polarisations that the given structure makes alike, so the spread of the onsets is unsure, and the birefringence may owe something to that order.", "The remaining notes are on the crystal's structure and ground state.", "The magnetic order is undecided, since the lowest states are too close to rank with confidence."]}, "run_times": {"this_property": ["HSE06 single point with band energies (40 atoms, 18 k-points, bands at 11 k-points, spin-polarised): 1.8 min on 32 vCPUs (AMD EPYC).", "r²SCAN+U single point with independent-particle optics, 2 runs (40 atoms, 100 k-points, spin-polarised): 3.4 min (1 k-point for the optics, 131 empty bands) and 90 min (196 empty bands, k·p interpolation between the k-points) on 16 vCPUs (AMD EPYC).", "Together these used 26 vCPU-hours."]}}